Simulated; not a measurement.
{"formula": "Y5SnS5", "space_group": "C2/m", "property": "orbital make-up of the electronic states", "method": {"name": "r²SCAN+rVV10, with Löwdin's projections of the states", "program": "our DFT code", "known_error": "In our tests on 61 crystals, our DFT code and VASP agreed within 0.05 eV on a centre and 1 point on a share nine times in ten, but another choice of orbitals often changes a share by 10 to 60% of itself, and typically moves a centre by 0.1 eV, or by 0.3 for an early metal's d and 0.7 for a metal's p."}, "notes": ["Our DFT code projects the states on free atoms' orbitals, made orthogonal by Löwdin's method, and our own script averages over energy, so counts and shares are approximate.", "A shell's centre is the mean energy of the middle 80% of its filled states, over all its element's atoms, and its marks are the means around their 10% and 90% points. Its count includes its share of the bonds, so a formally empty shell has one too.", "Energies are from the Fermi level, and states are counted down to −17 eV. A shell may have gaps between its marks, so its centre is a mean and needn't be a level. Weight in a distant band can pull a mark far out, and the centre too.", "Densities of states are of both spins, and are converged to about 5%, except beside narrow peaks and in dips. Those at the Fermi level are averaged over about 0.1 eV, so beside a steep edge they take in its tail.", "The rest of the states lies in shells that aren't named, such as most elements' outer s, or in no orbital, as between the atoms. Most metals' empty p shells aren't projected on, so their neighbours' counts and shares take in part of that weight.", "The d shell of Y is wide enough to take in part of the neighbours' states, so its weight in the filled states and at the Fermi level can be too high.", "These states are calculated without spin–orbit coupling, which would split Sn 5p."], "values": {"filled_shells": {"Y 4d": {"electrons_per_atom": 1.9, "centre_eV": null, "lower_mark_eV": null, "upper_mark_eV": -1.0}, "Sn 5s": {"electrons_per_atom": 1.3, "centre_eV": -7.83, "lower_mark_eV": -8.2, "upper_mark_eV": -6.0}, "Sn 5p": {"electrons_per_atom": 3.2, "centre_eV": -1.96, "lower_mark_eV": -4.3, "upper_mark_eV": -1.3}, "S 3p": {"electrons_per_atom": 4.7, "centre_eV": -4.34, "lower_mark_eV": -5.4, "upper_mark_eV": -3.1}}, "states_at_the_fermi_level_per_eV_per_atom": 0.19, "mean_states_per_eV_per_atom_in_ranges_from_the_fermi_level": {"−1.5 to 0 eV": 0.15, "−0.3 to 0 eV": 0.17, "0 to 0.3 eV": 0.22, "0 to 1.5 eV": 0.39}, "shares_at_the_fermi_level_percent": {"Y 4d": 82, "S 3p": 8, "Sn 5p": 5, "the rest": 5}, "states_at_the_fermi_level_per_eV_per_atom_of_its_element": {"Y 4d": 0.34, "Sn 5s": 0.001, "Sn 5p": 0.1, "S 3p": 0.034}}, "structure": {"cell": {"a": 12.61, "b": 5.662, "c": 8.03, "beta": 108.45}, "sites": [["Y", "2a", 0, 0, 0], ["Y", "4i", 0.3301, 0, 0.6542], ["Y", "4i", 0.3342, 0, 0.1808], ["Sn", "2b", 0, 0.5, 0], ["S", "2d", 0, 0.5, 0.5], ["S", "4i", 0.1685, 0, 0.3335], ["S", "4i", 0.1734, 0, 0.8421]], "relaxed_in": "r²SCAN+rVV10", "starting_structure": "a calculated one from the Alexandria database"}, "ground_state": {"method": "r²SCAN+rVV10", "program": "our DFT code", "energy_above_hull_meV_per_atom": 81, "magnetic_order": "none"}, "notes_on_the_results": {"notes": ["Part of Y 4d lies far down, among the s bands, which pull its lower mark down to −10.6 eV, and can pull its centre too, which comes out at −3.93 eV, so neither is given as a value.", "Within 1.5 eV of the Fermi level the density of states, per eV and atom and averaged over about 0.1 eV, is highest (0.68) at the upper end of that range. Within 1.5 eV of the Fermi level it is lowest (0.010) at −0.85 eV."]}, "run_times": {"this_property": ["Our DFT code, r²SCAN+rVV10 single point with density of states (11 atoms, 245 k-points, 1,521-point k-mesh for the density of states): 76 s on 16 vCPUs (Intel Xeon)."]}}